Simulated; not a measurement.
{"formula": "NaTlHg2Cl8", "space_group": "P-1", "property": "band gap", "method": {"name": "HSE06, without phonons or spin–orbit coupling, but for the values that name the coupling", "program": "dft", "known_error": "In our tests on 150 semiconductors to which it gave 1 to 4 eV, HSE06 missed the measured gap by 0.3 eV on average, and was up to about 1 eV too narrow in ionic ones."}, "notes": ["HSE06's band edges were sought on its k-mesh, at points where the ground state's bands lie at or near their edges, and where its own levels pointed to a narrower gap. So a place that symmetry doesn't fix is usually taken from those bands, and is only rough.", "The change that spin–orbit coupling makes to the gap is from HSE06 made self-consistent with it.", "Coordinates of k are in the reciprocal axes of the conventional cell."], "structure": {"cell": {"a": 6.234, "b": 6.609, "c": 7.901, "alpha": 93.76, "beta": 99.74, "gamma": 91.46}, "sites": [["Na", "1a", 0, 0, 0], ["Tl", "1b", 0, 0, 0.5], ["Hg", "2i", 0.4855, 0.4998, 0.7528], ["Cl", "2i", 0.2306, 0.8544, 0.2906], ["Cl", "2i", 0.2529, 0.8741, 0.7582], ["Cl", "2i", 0.2409, 0.3645, 0.5042], ["Cl", "2i", 0.2478, 0.3685, 0.0135]], "relaxed_in": "r²SCAN+rVV10", "starting_structure": "a calculated one from the Alexandria database"}, "values": {"band_gap_eV": 2.83, "gap_type": "indirect", "valence_top_at": "zone-boundary point k = (0, 0.5, 0)", "conduction_bottom_at": "Γ", "least_direct_gap_eV": 3.09, "least_direct_gap_at": "near k = (0.1, −0.11, 0.03)", "band_gap_with_spin_orbit_eV": 2.82, "least_direct_gap_with_spin_orbit_eV": 3.09}, "ground_state": {"method": "r²SCAN+rVV10", "program": "dft", "energy_above_hull_meV_per_atom": 23, "band_gap_eV": 2.11, "band_gap_with_spin_orbit_eV": 2.09, "magnetic_order": "none"}, "run_times": {"this_property": ["HSE06 single point with band energies, 2 runs (12 atoms): 17 s (18 k-points, bands at 2 k-points) and 48 s (36 k-points, bands at 7 k-points) on 16 vCPUs (Intel Xeon).", "HSE06+SOC single point with band energies (12 atoms, 18 k-points, bands at 2 k-points): 2.7 min on 16 vCPUs (Intel Xeon).", "Together these used 60 vCPU-minutes."]}}